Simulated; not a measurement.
{"layers_of": "CH3", "formula": "CH3", "series": "Only the coverage changes.", "face": "δ-Ni₂Si(100)", "about": "Part of a network of reactions for the thermal atomic layer deposition of Ni2Si on itself. The slab was cut from the crystal at rev-vdW-DF2's lattice (a = 5.016, b = 3.715, c = 7.040 Å), and is 6.9 Å thick, with its lowest 44% of atoms held and Ni outermost. In rev-vdW-DF2 it had the lowest surface energy, by only 1 to 3%, of 57 endings of 9 low-index faces that aren't polar, each in its smallest cell, at chemical potentials midway between those of the film's equilibria with its two neighbouring solids. In rev-vdW-DF2's tests of this slab with Cl, CO and an adatom, a finer k-mesh than the energies' moved an energy of adsorption by up to 0.007 eV (0.5%), a wider cell (where the site was the same) by 0.009 eV (0.7%), and more held layers by 0.07 eV (5.0%), where the percentages are of those energies' mean size. The film is taken to be this form of the crystal, though it may grow in another, or be amorphous.", "method": "Plane-wave PAW DFT in our DFT code. rev-vdW-DF2 made the structures and vibrations, from starts that learned potentials proposed, and r²SCAN+rVV10, optB88-vdW and RPBE are single points on those structures. optB88-vdW is close kin to rev-vdW-DF2, so their agreement shows little. RPBE has no dispersion, so it binds large fragments too weakly, to the slab and to each other. A star marks what is adsorbed. Energies are electronic, with no zero-point energy unless they say so. PET-MAD ran with D3 dispersion. The slab is Ni48Si24, with its lowest 32 atoms held, in a cell of 1.05 nm² by 22.5 Å, with a dipole correction. Its k-mesh is 2×2 shifted for structures and 3×3 for energies, which are extrapolated from a Gaussian smearing of 0.2 eV. Each energy had a search for lower electronic states. rev-vdW-DF2's also tested for a magnet, and the other methods have spin only where it found one. Each layer is the lowest that was found with every copy whole and touching the slab, and with no atom of the slab over about 1.8 Å from its site. It has to repeat with the cell, so an order that doesn't fit is missed. Copies may not come within bonding distance, of about 1.25 single bonds, except by metal, Si or B atoms, or as bare P. Nothing here tests a layer against breaking up, or against a compound of the film.", "known_errors": ["Against 9 binding energies of H, O and small molecules on Ru, Rh and Ir, derived from measurements, the mean absolute error was 0.33 eV (29% of the mean size) in rev-vdW-DF2, 0.49 (43%) in r²SCAN+rVV10, 0.33 (29%) in optB88-vdW and 0.29 (25%) in RPBE. In rev-vdW-DF2, all of them were too strong. RPBE's error is mostly that of NH₃ and two alkanes, which it binds too weakly or not at all. In rev-vdW-DF2, 7 differences between them of over 0.2 eV (0.61 on average) were 25% off, and 100% had the right sign. So rev-vdW-DF2 missed our pass mark (0.2 eV and 25%, with differences under 50% off and 85% right in sign). Trends between faces are barely tested. No measured case had a halogen, a precursor or a large ligand, or was on Mo or a compound.", "Against the 7 densest layers seen in vacuum on Ru and Rh, the mean absolute error was 0.10 of a layer (17% of the mean size) in rev-vdW-DF2, 0.14 (23%) in r²SCAN+rVV10, 0.10 (17%) in optB88-vdW and 0.08 (14%) in RPBE. Ours end where one more molecule binds by under 30 kT, partly at assumed temperatures, and Cl's and Br's were 56% and 31% too dense in rev-vdW-DF2, though slow sticking may limit the measured ones. Against 2 measured falls of binding with coverage on Ru, the mean absolute error was 0.18 eV (41% of the mean size) in rev-vdW-DF2, 0.15 (34%) in r²SCAN+rVV10, 0.18 (40%) in optB88-vdW and 0.07 (16%) in RPBE. So rev-vdW-DF2 met our pass mark (20% in the layers, and 0.2 eV and 50% in the falls). No measured case was of a large ligand, or on Mo or a compound.", "For 42 random fragments and faces, a search twice as long from another seed differed by 0.010 eV a copy on average over 216 counts (4% of their mean change with coverage), and 0.24 at worst, where no atom of the slab had moved by over 0.8 Å. Where one had, it was 0.037 eV a copy on average over 69 counts (11% of their mean change with coverage), and 0.23 at worst.", "In 54 random cases with no spin in the narrower cells, VASP's r²SCAN+rVV10 gave the changes in a copy's mean energy with coverage within 0.011 eV of this program's on average (2.4% of their mean size), and 0.05 eV at worst."], "search": "At each count the learned potential PET-MAD began 80 to 96 relaxations, of ordered and random arrangements and of changes to the lowest. Another learned potential also ranked the lowest, with short anneals. DFT relaxed up to 4 of each count, and a lower one may exist.", "reaction": "CH3(g) → CH3*", "how_to_read": "A further copy's energy is the mean for those added since the row before. Structures have z from the clean slab's highest atom, and leave out H. Distances between copies leave out H. Only the last listed copy vibrates, with everything else still, and it needn't be a typical one.", "clean_face_in_rev-vdW-DF2": {"sides_Å": [[10.24, 0.0], [-0.55, 10.22]], "repeats_of_its_smallest_cell": 4, "work_function_eV": 4.95, "highest_atoms_Å": "Ni 7.19 0.84 -2.36; Ni 4.50 3.40 -2.36; Ni 9.34 8.51 -2.36; Ni 1.80 5.95 -2.36; Ni 5.19 6.83 -1.86; Ni 2.49 9.38 -1.86; Ni 7.89 4.27 -1.86; Ni 0.35 1.72 -1.85; Ni 6.86 8.59 -1.33; Ni 4.71 0.92 -1.33; Ni 9.55 6.03 -1.33; Ni 2.01 3.48 -1.33; Si 8.38 10.20 -0.63; Si 6.24 2.53 -0.63; Si 0.85 7.64 -0.63; Si 3.54 5.09 -0.63; Si 4.67 8.98 -0.65; Si 2.52 1.31 -0.65; Si 7.36 6.42 -0.64; Si -0.17 3.87 -0.65; Ni 3.08 7.30 -0.69; Ni 0.39 9.86 -0.69; Ni 5.78 4.75 -0.69; Ni 8.47 2.20 -0.69; Ni 6.74 0.36 0.00; Ni 4.04 2.91 0.00; Ni 8.88 8.02 0.00; Ni 1.34 5.47 0.00"}, "layers": [{"copies": 1, "per_nm²": 1.0, "each_further_copy_eV": {"rev-vdW-DF2": -2.18, "r²SCAN+rVV10": -2.15, "optB88-vdW": -2.1, "RPBE": -1.64, "range": "0.54 eV, 27% of their mean size (0.08 eV without RPBE)", "signs": "agree"}, "in_rev-vdW-DF2": {"copies_by_their_bonds": {"C to 1 Ni and 1 Si; H to 1 Ni": 1}, "bonds_to_the_slab_Å": {"C–Ni": "2.20", "C–Si": "1.97", "H–Ni": "1.79"}, "mean_bader_charge_e": -0.57, "work_function_eV": 4.67, "largest_move_of_a_slab_atom_Å": 0.07, "the_last_copy's_wavenumbers_cm-1": "135 222 300 463 717 755 1278 1280 1427 2485 2968 3041", "structure_Å": "C 4.98 9.31 1.33"}}, {"copies": 4, "per_nm²": 3.8, "each_further_copy_eV": {"rev-vdW-DF2": -2.16, "r²SCAN+rVV10": -2.13, "optB88-vdW": -2.08, "RPBE": -1.55, "range": "0.61 eV, 31% of their mean size (0.08 eV without RPBE)", "signs": "agree"}, "mean_of_all_copies_eV": {"rev-vdW-DF2": -2.16, "r²SCAN+rVV10": -2.14, "optB88-vdW": -2.08, "RPBE": -1.57}, "in_rev-vdW-DF2": {"copies_by_their_bonds": {"C to 1 Ni and 1 Si; H to 1 Ni": 4}, "bonds_to_the_slab_Å": {"C–Ni": "2.17", "C–Si": "1.98", "H–Ni": "1.78"}, "to_the_nearest_other_copy_Å": "3.71 to 3.72", "mean_bader_charge_e": -0.59, "work_function_eV": 4.08, "largest_move_of_a_slab_atom_Å": 0.07, "the_last_copy's_wavenumbers_cm-1": "199 227 284 450 681 742 1262 1283 1432 2441 2989 3048", "structure_Å": "C 7.71 6.78 1.30; C 2.87 1.67 1.30; C 0.17 4.23 1.30; C 5.01 9.34 1.30"}}, {"copies": 6, "per_nm²": 5.7, "each_further_copy_eV": {"rev-vdW-DF2": -1.9, "r²SCAN+rVV10": -1.83, "optB88-vdW": -1.82, "RPBE": -1.35, "range": "0.55 eV, 32% of their mean size (0.08 eV without RPBE)", "signs": "agree"}, "mean_of_all_copies_eV": {"rev-vdW-DF2": -2.08, "r²SCAN+rVV10": -2.04, "optB88-vdW": -2.0, "RPBE": -1.5}, "in_rev-vdW-DF2": {"copies_by_their_bonds": {"C to 1 Ni and 1 Si": 2, "C to 2 Ni; H to 1 Ni": 2, "C to 1 Ni and 1 Si; H to 1 Ni": 2}, "bonds_to_the_slab_Å": {"C–Ni": "2.07 to 2.29", "C–Si": "1.95 to 2.00", "H–Ni": "1.77 to 1.82"}, "to_the_nearest_other_copy_Å": "3.72 to 3.78", "mean_bader_charge_e": -0.5, "work_function_eV": 3.9, "largest_move_of_a_slab_atom_Å": 0.32, "the_last_copy_is_bonded": "C to 2 Ni; H to 1 Ni", "the_last_copy's_wavenumbers_cm-1": "148 214 244 411 662 691 1223 1273 1417 2482 2957 3016", "structure_Å": "C 6.72 5.80 1.16; C 2.58 6.66 1.42; C 5.09 9.41 1.34; C 9.46 3.20 1.16; C 2.92 1.77 1.34; C 10.00 9.33 1.42"}}, {"copies": 7, "per_nm²": 6.7, "each_further_copy_eV": {"rev-vdW-DF2": -1.78, "r²SCAN+rVV10": -1.67, "optB88-vdW": -1.89, "RPBE": -1.29, "range": "0.60 eV, 36% of their mean size (0.22 eV without RPBE)", "signs": "agree"}, "mean_of_all_copies_eV": {"rev-vdW-DF2": -2.04, "r²SCAN+rVV10": -1.98, "optB88-vdW": -1.98, "RPBE": -1.47}, "in_rev-vdW-DF2": {"copies_by_their_bonds": {"C to 1 Ni and 1 Si": 3, "C to 1 Ni": 2, "C to 1 Ni and 1 Si; H to 1 Ni": 1, "C to 2 Ni; H to 1 Ni": 1}, "bonds_to_the_slab_Å": {"C–Ni": "1.95 to 2.31", "C–Si": "1.94 to 2.01", "H–Ni": "1.76 to 1.83"}, "to_the_nearest_other_copy_Å": "3.27 to 3.77", "mean_bader_charge_e": -0.45, "work_function_eV": 4.36, "largest_move_of_a_slab_atom_Å": 0.29, "the_last_copy_is_bonded": "C to 2 Ni; H to 1 Ni", "the_last_copy's_wavenumbers_cm-1": "127 211 239 413 677 687 1225 1281 1414 2510 2956 3021", "structure_Å": "C 6.65 0.41 1.98; C 1.40 5.38 1.98; C 9.35 3.19 1.14; C 4.04 8.23 1.14; C 7.79 6.87 1.37; C 1.93 0.68 1.17; C 5.21 4.14 1.46"}}, {"copies": 8, "per_nm²": 7.6, "each_further_copy_eV": {"rev-vdW-DF2": -1.73, "r²SCAN+rVV10": -1.69, "optB88-vdW": -1.7, "RPBE": -1.1, "range": "0.63 eV, 41% of their mean size (0.04 eV without RPBE)", "signs": "agree"}, "mean_of_all_copies_eV": {"rev-vdW-DF2": -2.0, "r²SCAN+rVV10": -1.95, "optB88-vdW": -1.94, "RPBE": -1.42}, "in_rev-vdW-DF2": {"copies_by_their_bonds": {"C to 1 Ni and 1 Si": 4, "C to 2 Ni": 2, "C to 1 Ni": 2}, "bonds_to_the_slab_Å": {"C–Ni": "1.95 to 2.34", "C–Si": "1.95 to 1.96"}, "to_the_nearest_other_copy_Å": "3.25 to 3.42", "mean_bader_charge_e": -0.44, "work_function_eV": 4.36, "largest_move_of_a_slab_atom_Å": 0.27, "the_last_copy_is_bonded": "C to 1 Ni", "the_last_copy's_wavenumbers_cm-1": "98 155 169 457 620 635 1106 1388 1394 2908 2985 2999", "structure_Å": "C 0.13 4.18 1.37; C 7.86 1.56 1.54; C 1.86 0.61 1.14; C 4.03 2.90 1.96; C 2.47 6.67 1.54; C 6.71 5.72 1.14; C 4.97 9.29 1.37; C 8.87 8.01 1.96"}}, {"copies": 9, "per_nm²": 8.6, "each_further_copy_eV": {"rev-vdW-DF2": -0.92, "r²SCAN+rVV10": -0.84, "optB88-vdW": -0.92, "RPBE": -0.04, "range": "0.88 eV, 129% of their mean size (0.08 eV without RPBE)", "signs": "agree"}, "mean_of_all_copies_eV": {"rev-vdW-DF2": -1.88, "r²SCAN+rVV10": -1.82, "optB88-vdW": -1.83, "RPBE": -1.27}, "in_rev-vdW-DF2": {"copies_by_their_bonds": {"C to 1 Ni": 5, "C to 1 Ni and 1 Si": 4}, "bonds_to_the_slab_Å": {"C–Ni": "1.95 to 2.31", "C–Si": "1.95 to 1.96"}, "to_the_nearest_other_copy_Å": "2.94 to 3.57", "mean_bader_charge_e": -0.4, "work_function_eV": 4.47, "largest_move_of_a_slab_atom_Å": 0.36, "the_last_copy_is_bonded": "C to 1 Ni and 1 Si", "the_last_copy's_wavenumbers_cm-1": "184 258 386 452 648 697 1227 1326 1399 2782 2980 3055", "structure_Å": "C 6.83 1.65 1.86; C 3.15 6.62 1.34; C 8.64 8.59 1.94; C 6.76 5.68 1.12; C 1.94 0.51 1.14; C 3.71 3.09 1.92; C 9.61 3.05 1.14; C 0.38 5.79 1.89; C 5.11 9.13 1.35"}}, {"copies": 10, "per_nm²": 9.6, "each_further_copy_eV": {"rev-vdW-DF2": -0.79, "r²SCAN+rVV10": -0.66, "optB88-vdW": -0.7, "RPBE": 0.09, "range": "0.88 eV, 157% of their mean size (0.13 eV without RPBE)", "signs": "differ, but only by RPBE's"}, "mean_of_all_copies_eV": {"rev-vdW-DF2": -1.77, "r²SCAN+rVV10": -1.71, "optB88-vdW": -1.72, "RPBE": -1.13}, "in_rev-vdW-DF2": {"copies_by_their_bonds": {"C to 1 Ni": 5, "C to 1 Ni and 1 Si; H to 1 Ni": 2, "C to 1 Si": 1, "C to 1 Ni and 1 Si": 1, "C to 2 Ni; H to 1 Ni": 1}, "bonds_to_the_slab_Å": {"C–Ni": "1.96 to 2.25", "C–Si": "1.92 to 2.00", "H–Ni": "1.77 to 1.83"}, "to_the_nearest_other_copy_Å": "2.61 to 3.05", "mean_bader_charge_e": -0.38, "work_function_eV": 4.46, "largest_move_of_a_slab_atom_Å": 0.4, "the_last_copy_is_bonded": "C to 2 Ni; H to 1 Ni", "the_last_copy's_wavenumbers_cm-1": "193 321 358 436 632 731 1208 1331 1410 2626 2970 3060", "structure_Å": "C 6.12 0.39 2.06; C -0.21 4.35 1.29; C 1.65 0.71 1.05; C 6.11 4.28 1.42; C -0.25 8.14 1.87; C 7.35 7.09 1.33; C 3.49 2.82 1.97; C 3.90 8.40 1.05; C 2.37 5.77 1.96; C 7.82 11.71 1.33"}}, {"copies": 12, "per_nm²": 11.5, "mean_of_all_copies_eV": {"rev-vdW-DF2": -1.47, "r²SCAN+rVV10": -1.4, "optB88-vdW": -1.43, "RPBE": -0.79}, "in_rev-vdW-DF2": {"copies_by_their_bonds": {"C to 1 Ni": 6, "C to 1 Ni and 1 Si; H to 1 Ni": 3, "C to 1 Si": 2, "C to 2 Ni; H to 1 Ni": 1}, "bonds_to_the_slab_Å": {"C–Ni": "1.97 to 2.19", "C–Si": "1.90 to 1.95", "H–Ni": "1.75 to 1.79"}, "to_the_nearest_other_copy_Å": "2.41 to 3.05", "mean_bader_charge_e": -0.39, "work_function_eV": 4.39, "largest_move_of_a_slab_atom_Å": 1.33, "the_last_copy_is_bonded": "C to 1 Ni and 1 Si; H to 1 Ni", "the_last_copy's_wavenumbers_cm-1": "247 326 378 470 673 769 1279 1315 1461 2599 3005 3070", "structure_Å": "C 6.37 6.07 0.98; C 0.17 9.23 1.30; C 3.73 4.61 1.85; C 2.65 1.42 1.37; C 8.17 8.23 2.06; C 5.46 2.95 2.13; C 0.79 3.67 0.68; C 8.77 1.54 1.35; C 8.66 4.52 2.10; C 6.19 0.05 1.96; C 1.10 6.20 2.05; C 3.73 8.32 1.01"}}, {"copies": 13, "per_nm²": 12.4, "mean_of_all_copies_eV": {"rev-vdW-DF2": -1.29, "r²SCAN+rVV10": -1.19, "optB88-vdW": -1.26, "RPBE": -0.62}, "in_rev-vdW-DF2": {"copies_by_their_bonds": {"C to 1 Ni": 6, "C to 1 Ni and 1 Si": 2, "C to 1 Ni and 1 Si; H to 1 Ni": 2, "C to 1 Si": 2, "C to 2 Ni; H to 1 Ni": 1}, "bonds_to_the_slab_Å": {"C–Ni": "1.96 to 2.35", "C–Si": "1.89 to 1.95", "H–Ni": "1.69 to 1.75"}, "to_the_nearest_other_copy_Å": "2.38 to 3.03", "mean_bader_charge_e": -0.42, "work_function_eV": 4.31, "largest_move_of_a_slab_atom_Å": 1.58, "the_last_copy_is_bonded": "C to 1 Ni", "the_last_copy's_wavenumbers_cm-1": "273 336 388 438 650 730 1182 1378 1418 2950 3124 3199", "structure_Å": "C 7.48 7.00 1.16; C 1.72 4.93 3.15; C 2.35 0.41 0.80; C 1.55 7.16 2.36; C 8.16 1.71 1.24; C 4.30 2.25 2.21; C 9.41 9.00 2.05; C 4.55 5.61 2.69; C 6.09 10.12 1.99; C 9.83 4.88 0.87; C 4.15 8.26 0.96; C 0.64 2.40 2.07; C 6.52 4.21 1.07"}}], "denser_layers": "With 14 copies DFT's relaxations left no such layer: one of the slab's atoms left its site (1 start). ", "lower_structures": ["In rev-vdW-DF2, with 13 in the cell, a start in which one of the slab's atoms left its site ended 2.08 eV a cell lower, so that layer is at best metastable."], "whether_the_methods_agree_on_further_copies": {"margin_eV": 0.05, "on_each_member's_sign": {"agree": 5, "disagree": 1, "too_close_to_tell": 1}, "on_each_pair's_order": {"agree": 18, "disagree": 1, "too_close_to_tell": 2}}, "doubts": ["Some of these results are doubtful; see the notes after them."], "notes_on_the_results": {"doubts": ["With 12, 13 in the cell, atoms of the slab move by up to 1.6 Å, which the listed structures don't show. So those energies include a lifting of atoms or a rebuilding of the face, which wasn't searched for itself. They can lie several eV a cell above the lowest, so no further copy's energy is listed between such a row and the next."]}, "run_times": ["a search for a fragment's layers with the learned potential PET-MAD (128 atoms): 4,449 s on 16 vCPUs (AMD EPYC).", "anneals by molecular dynamics, and relaxations with a learned potential, and not DFT, 10 runs (76 to 128 atoms): 81 to 134 s each on one shared H100.", "relaxations with a learned potential, and not DFT, 10 runs (76 to 128 atoms): 1 to 6 s each on one shared H100.", "rev-vdW-DF2 relaxation of a slab in our DFT code, 39 runs (72 to 128 atoms): 23 to 757 s each on 16 vCPUs (AMD EPYC).", "rev-vdW-DF2 single point on a slab in our DFT code, with a search for lower electronic states, 11 runs (72 to 124 atoms): 21 to 356 s each on 16 vCPUs (AMD EPYC).", "r²SCAN+rVV10 single point on a slab in our DFT code, with a search for lower electronic states, 10 runs (72 to 124 atoms): 89 to 331 s each on 16 vCPUs (AMD EPYC, Intel Xeon).", "optB88-vdW single point on a slab in our DFT code, with a search for lower electronic states, 10 runs (72 to 124 atoms): 32 to 74 s each on 16 vCPUs (AMD EPYC).", "RPBE single point on a slab in our DFT code, with a search for lower electronic states, 10 runs (72 to 124 atoms): 26 to 51 s each on 16 vCPUs (AMD EPYC).", "rev-vdW-DF2 force constants of an adsorbate by finite differences in our DFT code, 9 runs (76 to 124 atoms): 336 to 496 s each on 16 vCPUs (AMD EPYC)."]}